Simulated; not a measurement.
{"formula": "BeSnCl4", "space_group": "Pmn2_1", "property": "Mössbauer parameters", "of": {"nucleus": "119Sn"}, "method": {"name": "r²SCAN+rVV10", "program": "dft", "known_error": "In our tests its isomer shifts missed 27 measured ones by 0.12 mm/s on average, and its splittings were typically a quarter off, and too large for tin(II)."}, "notes": ["The parameters are for atoms at rest. Velocities are for the γ ray of 23.87 keV. The splitting has the sign of eQVzz, for the excited level's tabulated quadrupole moment Q of −132 mb (Stone, IAEA, INDC(NDS)-0833, 2021).", "The isomer shift is against CaSnO₃ or SnO₂, from the density at the nucleus by a straight line that is fitted to the measured shifts of 27 sites. How well it ranks similar crystals hasn't been tested.", "Spin–orbit coupling is left out, which can move the gradients at and beside Sn. In our tests it moved some heavy elements' by next to nothing, and Bi's in Bi₂Se₃ by over half.", "The remaining notes are on the crystal's structure and ground state.", "The gap of a halide in r²SCAN+rVV10 is typically 25 to 35% too narrow, by our tests.", "With spin–orbit coupling a gap in r²SCAN+rVV10 is usually too narrow, so it needn't be nearer the real one than the gap without."], "values": {"sites": {"Sn": {"isomer_shift_mm_per_s": 4.13, "quadrupole_splitting_mm_per_s": -0.72, "Vzz_1e21_V_per_m2": 8.52, "asymmetry": 0.37, "Vzz_axis": "along a"}}}, "structure": {"cell": {"a": 8.635, "b": 5.89, "c": 5.973}, "sites": [["Be", "2a", 0, 0.174, 0], ["Sn", "2a", 0, 0.5973, 0.4233], ["Cl", "2a", 0, 0.2049, 0.6647], ["Cl", "2a", 0, 0.8362, 0.0286], ["Cl", "4b", 0.1841, 0.3254, 0.1583]], "relaxed_in": "r²SCAN+rVV10", "starting_structure": "a calculated one from the Alexandria database"}, "ground_state": {"method": "r²SCAN+rVV10", "program": "dft", "energy_above_hull_meV_per_atom": 41, "magnetic_order": "none"}, "notes_on_the_results": {"notes": ["By Löwdin's projections, Sn's valence shell holds 1.92 s and 1.28 p electrons, of which the p orbital along the axis of Vzz holds 0.38 electrons, and the two across it 0.45 each on average. These counts move charge from anions to cations, so they compare only between sites with like neighbours, and to about 0.03 electron. In our tests an imbalance of under 0.2 electron followed the gradient poorly. In a few test crystals an s electron was worth about +3.6 mm/s of shift, and a p electron −0.4."]}, "run_times": {"this_property": ["r²SCAN+rVV10 single point with electric field gradients (12 atoms, 150 k-points): 43 s on 4 vCPUs (Intel Xeon).", "r²SCAN+rVV10 single point (12 atoms, 150 k-points): 54 s on 4 vCPUs (Intel Xeon).", "Together these used 6.5 vCPU-minutes."]}}